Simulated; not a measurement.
{"formula": "Cs3PrAc2Se6", "space_group": "C2/m", "property": "orbital make-up of the electronic states", "method": {"name": "r²SCAN+rVV10, with Löwdin's projections of the states", "program": "our DFT code", "known_error": "In our tests on 61 crystals, our DFT code and VASP agreed within 0.05 eV on a centre and 1 point on a share nine times in ten, but another choice of orbitals often changes a share by 10 to 60% of itself, and typically moves a centre by 0.1 eV, or by 0.3 for an early metal's d and 0.7 for a metal's p."}, "notes": ["Our DFT code projects the states on free atoms' orbitals, made orthogonal by Löwdin's method, and our own script averages over energy, so counts and shares are approximate.", "A shell's centre is the mean energy of the middle 80% of its filled states, over all its element's atoms, and its marks are the means around their 10% and 90% points. Its count includes its share of the bonds, so a formally empty shell has one too.", "Energies are from the valence-band top, and states are counted down to −12 eV, or −17 for Cs 5p, Pr 5d, Ac 6d and Se 4p. A shell may have gaps between its marks, so its centre is a mean and needn't be a level. Weight in a distant band can pull a mark far out, and the centre too.", "The shares of the highest filled and the lowest empty state are means over any states that are degenerate with them. Those within 0.3 eV can differ, since a flatter band nearby can outweigh that state.", "The rest of the states lies in shells that aren't named, such as most elements' outer s, or in no orbital, as between the atoms. Most metals' empty p shells aren't projected on, so their neighbours' counts and shares take in part of that weight.", "The empty d shell of Cs isn't projected on, so the other atoms' shares take in part of that weight.", "The d shells of Pr and Ac are wide enough to take in part of the neighbours' states, so their weight in the filled states can be too high.", "The f shell of Ac is empty in the free atom, so its count is mixed in from other states, and its weight in the filled states depends much on the projection.", "These states are calculated without spin–orbit coupling, which would split Cs 5p and Se 4p.", "The remaining notes are on the crystal's structure and ground state.", "Pr is calculated as trivalent, with its 4f electrons held in the core, so their moment and levels are left out. Its PAW file is pslibrary's, regenerated with an added f projector that was set by agreement with VASP.", "The gap in r²SCAN+rVV10 is usually too narrow, but the 4f levels that are left out, above all Pr's and Tb's, can really lie inside a wide gap, and make the real one narrower still.", "With spin–orbit coupling a gap in r²SCAN+rVV10 is usually too narrow, so it needn't be nearer the real one than the gap without.", "The ground state's values with spin–orbit coupling are our DFT code's without it, plus the changes that VASP finds in r²SCAN, since our DFT code can't add it with our PAW files that hold 4f electrons in the core."], "caution": "The crystal's structure or ground state is in some doubt; see the notes after the results.", "structure": {"cell": {"a": 7.841, "b": 13.58, "c": 8.748, "beta": 107.39}, "sites": [["Cs", "2a", 0, 0, 0], ["Cs", "4g", 0, 0.332, 0], ["Pr", "2d", 0, 0.5, 0.5], ["Ac", "4h", 0, 0.1665, 0.5], ["Se", "4i", 0.2422, 0, 0.6975], ["Se", "8j", 0.2275, 0.3381, 0.6968]], "relaxed_in": "r²SCAN+rVV10", "starting_structure": "a calculated one from the Alexandria database"}, "values": {"filled_shells": {"Cs 5p": {"electrons_per_atom": 6.0, "centre_eV": -7.76, "lower_mark_eV": -8.0, "upper_mark_eV": -7.6}, "Pr 5d": {"electrons_per_atom": 1.7, "centre_eV": null, "lower_mark_eV": null, "upper_mark_eV": -0.7}, "Ac 6d": {"electrons_per_atom": 1.8, "centre_eV": null, "lower_mark_eV": null, "upper_mark_eV": -0.7}, "Ac 5f": {"electrons_per_atom": 0.5, "centre_eV": -1.91, "lower_mark_eV": -10.6, "upper_mark_eV": -0.2}, "Se 4p": {"electrons_per_atom": 4.8, "centre_eV": -0.96, "lower_mark_eV": -1.9, "upper_mark_eV": -0.2}}, "shares_within_0.3_eV_of_the_valence_band_top_percent": {"Se 4p": 90, "Ac 5f": 4, "Ac 6d": 2, "the rest": 4}, "shares_within_0.3_eV_of_the_conduction_band_bottom_percent": {"Ac 6d": 41, "Pr 5d": 27, "Se 4p": 6, "Ac 5f": 1, "the rest": 25}, "shares_of_the_highest_filled_state_percent": {"Se 4p": 91, "Ac 5f": 7, "the rest": 2}, "shares_of_the_lowest_empty_state_percent": {"Ac 6d": 43, "Pr 5d": 26, "Se 4p": 5, "the rest": 26}}, "ground_state": {"method": "r²SCAN+rVV10", "program": "our DFT code", "energy_above_hull_meV_per_atom": 4, "magnetic_order_without_4f_moments": "none"}, "notes_on_the_results": {"notes": ["Part of Pr 5d lies far down, among the s bands, which pull its lower mark down to −9.1 eV, and can pull its centre too, which comes out at −1.87 eV, so neither is given as a value.", "Part of Ac 6d lies far down, among the s bands, which pull its lower mark down to −11.1 eV, and can pull its centre too, which comes out at −2.58 eV, so neither is given as a value.", "The highest energy at which Cs 5p holds most of the states is −7.53 eV, and the next band begins 5.15 eV above that.", "The remaining notes are on the crystal's structure and ground state.", "The ground state's band edges weren't searched for again with spin–orbit coupling, so its gap with that may be too wide."]}, "run_times": {"this_property": ["Our DFT code, r²SCAN+rVV10 single point with density of states (12 atoms, 48 k-points, 567-point k-mesh for the density of states): 73 s on 16 vCPUs (Intel Xeon)."]}}